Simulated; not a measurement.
{"formula": "Na2CuGaF7", "space_group": "C2/c", "property": "magnetic ground state among collinear orders", "method": {"name": "r²SCAN+U (U = 3 eV on Cu)", "program": "dft", "known_error": "It can choose the wrong order, or give one to a crystal that really has none, and on three antiferromagnets of divalent Cu in our tests, r²SCAN with a U made the strongest coupling 1.3 to 1.9 times the measured one. Its competing phases and elements may have used any of our builds. Put on one zero, their energies agreed within 0.13 meV per atom in nine of ten, but about one magnetic run in fifty ended in another state."}, "notes": ["The moments are spins alone, and a site's is that within a sphere whose radius is about 0.4 of its atom's shortest bond.", "A label such as Cu1 counts that element's sites, in the structure's order.", "In our tests on five chlorides and bromides, the gap in r²SCAN with a U was up to 1.5 eV too narrow. We have tested no fluoride, whose gap may be several eV too narrow."], "caution": "Some of these results are doubtful; see the notes after them.", "values": {"magnetic_order": "antiferromagnetic", "kind_of_order_is_decided_in_this_method": true, "net_moment_μB_per_formula_unit": 0.0, "site_moments_μB": {"Cu1": [0.81, -0.81], "Cu2": [0.82, -0.82], "F3": [0.03, -0.03], "F5": [0.04, -0.04]}, "list_of_orders": [{"order": "the ground state's order (spins opposed in all of the Cu1–Cu2 pairs at 3.59 Å, none at 6.32 Å and all of the Cu1–Cu1 pairs at 6.40 Å)", "energy_meV_per_magnetic_atom": -5.5}, {"order": "spins opposed in all of the Cu1–Cu2 pairs at 3.59 Å, half at 6.32 Å and half of the Cu1–Cu1 pairs at 6.40 Å", "energy_meV_per_magnetic_atom": -5.5}, {"order": "spins opposed in all of the Cu1–Cu2 pairs at 3.59 Å, all at 6.32 Å and none of the Cu1–Cu1 pairs at 6.40 Å", "energy_meV_per_magnetic_atom": -5.4}, {"order": "parallel spins", "energy_meV_per_magnetic_atom": 0}]}, "structure": {"cell": {"a": 12.389, "b": 7.251, "c": 12.79, "beta": 110.35}, "sites": [["Na", "4a", 0, 0, 0], ["Na", "4e", 0, 0.2303, 0.25], ["Na", "8f", 0.2469, 0.4572, 0.2504], ["Cu", "4b", 0, 0.5, 0], ["Cu", "4c", 0.25, 0.25, 0], ["Ga", "4d", 0.25, 0.25, 0.5], ["Ga", "4e", 0, 0.7586, 0.25], ["F", "8f", 0.0462, 0.0519, 0.6742], ["F", "8f", 0.0507, 0.43, 0.6775], ["F", "8f", 0.0917, 0.3106, 0.4599], ["F", "8f", 0.1218, 0.3276, 0.0522], ["F", "8f", 0.1567, 0.2352, 0.8488], ["F", "8f", 0.2057, 0.0173, 0.5363], ["F", "8f", 0.212, 0.1941, 0.3452]], "relaxed_in": "r²SCAN+U (U = 3 eV on Cu)", "starting_structure": "a calculated one from the Materials Project"}, "ground_state": {"method": "r²SCAN+U", "program": "dft", "energy_above_hull_meV_per_atom": 6}, "notes_on_the_results": {"notes": ["By their coarse meshes of k-points, the list's energies can be several meV off.", "Spins are opposed in all of the Cu1–Cu2 pairs at 3.59 Å.", "This is the lowest state found from 15 collinear starts. The list's distances and energies, per Cu, are from rougher runs with fewer k-points, on the structure relaxed from parallel spins. With the full k-points, and relaxed only where that promised a gain, this state lies 5.5 meV per Cu below parallel spins. Relaxing this order promised next to no gain, so its structure is the one to which the parallel start relaxed. The list leaves out further states, from −2.7 up.", "The electrons with a U may settle in several states, and this is the lowest that a search found in this cell."]}}